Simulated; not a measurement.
{"formula": "RbNaReH9", "space_group": "Pnma", "property": "band gap", "method": {"name": "HSE06, without phonons or spin–orbit coupling, but for the values that name the coupling", "program": "dft"}, "notes": ["HSE06's band edges were sought on its k-mesh, at points where the ground state's bands lie at or near their edges, and where its own levels pointed to a narrower gap. So a place that symmetry doesn't fix is usually taken from those bands, and is only rough.", "The change that spin–orbit coupling makes to the gap is from HSE06 made self-consistent with it.", "Coordinates of k are in the reciprocal axes of the conventional cell."], "values": {"band_gap_eV": 6.62, "gap_type": "indirect, but nearly direct", "valence_top_at": "Γ", "conduction_bottom_at": "near k = (0.39, 0, 0)", "least_direct_gap_eV": 6.64, "least_direct_gap_at": "Γ", "band_gap_with_spin_orbit_eV": 6.4, "least_direct_gap_with_spin_orbit_eV": 6.42}, "structure": {"cell": {"a": 9.413, "b": 5.567, "c": 10.081}, "sites": [["Rb", "4c", 0.021, 0.25, 0.1751], ["Na", "4c", 0.1347, 0.25, 0.5764], ["Re", "4c", 0.279, 0.25, 0.8852], ["H", "4c", 0.1029, 0.25, 0.8654], ["H", "4c", 0.3392, 0.25, 0.042], ["H", "4c", 0.3869, 0.25, 0.755], ["H", "8d", 0.0926, 0.5377, 0.4016], ["H", "8d", 0.2008, 0.0271, 0.9739], ["H", "8d", 0.2315, 0.0373, 0.7734]], "relaxed_in": "r²SCAN", "starting_structure": "a guess, made by putting other elements into another crystal's structure, and relaxing or resizing it with learned potentials"}, "ground_state": {"method": "r²SCAN", "program": "dft", "energy_above_hull_meV_per_atom": 0, "band_gap_eV": 5.87, "band_gap_with_spin_orbit_eV": 5.67, "magnetic_order": "none"}, "notes_on_the_results": {"notes": ["At their nearest, the two edges' k-points lie 0.26 Å⁻¹ apart."], "on_the_method": {"known_error": "In our tests on 19 crystals other than halides to which it gave over 6 eV, HSE06 missed the measured gap, mostly an edge of absorption, by 0.65 eV on average, and was usually too narrow."}}, "run_times": {"this_property": ["HSE06 single point with band energies, 2 runs (48 atoms, 12 k-points): 35 s (bands at 6 k-points) and 60 s (bands at 2 k-points) on 16 vCPUs (Intel Xeon).", "HSE06+SOC single point with band energies (48 atoms, 12 k-points, bands at 2 k-points): 1.8 min on 32 vCPUs (Intel Xeon).", "Together these used 81 vCPU-minutes."]}}